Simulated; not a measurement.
{"material": "amorphous N₅₀W₃₆Si₁₄", "nominal_atomic_percent": {"N": 50.0, "Si": 14.0, "W": 36.0}, "how_its_cells_were_made": "The learned potential PET-MAD-S 1.6 cooled 6 melts of about 100 atoms (starting temperature 3400 to 4000 K) at 75 to 87 K/ps, with its pressure corrected to DFT's, to 45% of their starting temperature, and then to 300 K in a few ps. VASP, in r²SCAN at one k-point, without spin, then relaxed each glass's atoms and volume at 0 K. Springs keep nitrogen atoms from pairing while a cell is hot, so a real melt might lose that nitrogen as gas. So fast a quench leaves more disorder than a real glass has, and the composition may really crystallise or unmix. A quench can leave far fewer Si–N bonds than a sputtered film has.", "cell": "Number 4 of 6. One cell's values scatter about the glass's.", "atoms_in_the_cell": {"N": 50, "Si": 14, "W": 36}, "structure": {"method": "A learned potential's quench, relaxed in r²SCAN by VASP.", "cubic_cell_side_angstrom": 10.724, "positions_angstrom": {"N": [[7.51, 2.25, 3.45], [8.71, 5.52, 6.14], [4.41, 8.59, 2.95], [0.08, 3.32, 5.26], [0.36, 1.37, 3.3], [2.64, 0.13, 1.72], [7.69, 0.22, 7.81], [4.9, 5.9, 6.57], [2.29, 2.93, 0.54], [8.52, 5.44, 3.2], [8.43, 6.11, 10.25], [3.02, 10.67, 7.33], [2.42, 5.43, 9.63], [6.72, 4.63, 1.72], [5.86, 0.43, 6.1], [0.18, 9.02, 3.67], [4.74, 6.69, 9.63], [7.0, 9.89, 3.91], [8.28, 9.04, 10.09], [2.53, 7.73, 8.05], [8.38, 1.85, 5.98], [2.56, 7.56, 4.99], [2.34, 3.04, 3.45], [2.77, 0.19, 4.56], [0.19, 7.87, 1.34], [6.33, 7.73, 0.91], [2.83, 3.14, 8.34], [0.46, 6.02, 4.3], [9.65, 10.36, 1.51], [5.2, 1.97, 1.77], [4.86, 1.48, 9.73], [6.79, 7.05, 4.67], [8.41, 8.03, 2.46], [6.52, 4.11, 5.16], [6.86, 2.88, 9.96], [0.86, 9.47, 6.29], [0.61, 1.44, 6.86], [2.19, 5.4, 2.0], [1.95, 0.64, 9.7], [6.92, 10.5, 0.87], [2.28, 4.79, 5.88], [10.67, 9.22, 9.14], [7.32, 7.71, 7.66], [10.62, 3.76, 1.73], [4.71, 8.82, 6.11], [9.15, 1.17, 10.1], [4.21, 5.28, 3.92], [4.2, 2.76, 5.2], [4.59, 4.13, 10.67], [5.6, 9.31, 9.24]], "Si": [[5.37, 2.63, 0.2], [9.81, 3.69, 8.53], [8.49, 2.69, 10.56], [6.67, 4.22, 8.77], [3.08, 7.07, 9.56], [10.22, 9.39, 5.22], [6.58, 9.07, 10.6], [3.2, 4.06, 4.6], [3.04, 3.88, 9.99], [9.86, 8.88, 2.32], [1.78, 1.24, 0.6], [8.56, 10.51, 0.21], [1.64, 3.76, 1.97], [1.46, 6.34, 5.71]], "W": [[7.93, 6.33, 1.42], [3.76, 6.63, 2.47], [8.56, 3.61, 2.23], [6.29, 5.39, 3.57], [8.01, 10.54, 5.7], [9.94, 4.79, 0.08], [0.94, 10.54, 8.14], [9.65, 4.92, 4.6], [8.83, 9.2, 8.06], [6.14, 1.62, 8.19], [9.48, 2.19, 4.35], [0.25, 7.8, 7.46], [1.3, 6.47, 0.49], [1.21, 7.29, 2.95], [1.25, 3.51, 6.98], [4.11, 1.62, 3.41], [10.19, 1.5, 1.68], [2.72, 9.6, 3.03], [5.0, 10.15, 4.42], [5.86, 6.37, 8.12], [8.73, 6.02, 8.18], [7.87, 3.7, 6.65], [9.98, 7.57, 10.01], [9.44, 1.31, 7.79], [3.41, 1.34, 8.49], [5.43, 5.86, 0.67], [4.69, 7.15, 4.83], [6.61, 0.81, 2.54], [6.47, 8.2, 2.97], [6.12, 2.06, 5.01], [5.26, 3.89, 6.77], [0.7, 5.52, 8.6], [2.74, 8.9, 6.62], [6.06, 9.61, 7.47], [1.41, 1.62, 4.87], [8.35, 7.65, 5.96]]}}, "density": {"method": "The volume that VASP's r²SCAN gave after the learned potential's quench.", "known_error": "Against 31 measured amorphous metals it was 3% high on average, and its root-mean-square error in a change was 9%.", "g_per_cm3": 10.4}, "resistivity": {"method": "Calculated by the Kubo–Greenwood formula, in r²SCAN without spin, by our plane-wave PAW DFT code, at 500 eV on a shifted 3×3×3 mesh. The formula's delta function is broadened to a half-width of 0.1 eV at 1/e of its height. The conductivity is averaged over the axes. The structure is VASP's relaxed one, with no thermal motion, so the temperature enters only by the Fermi function. Spin–orbit coupling, localisation beyond the cell, and a real sample's impurities, voids and surfaces are left out.", "known_error": "Our check covered only alloys that are at least half metal, which this isn't. One paper's six films of Ta, W or Mo, with over half Si and N, came out at 0.4 to 1.1 of their measured values.", "cautions": ["Some of these results are doubtful; see the notes after them."], "at_300_k_microohm_cm": 993.0, "at_other_broadenings_microohm_cm": {"0.05 eV": 2270.0, "0.2 eV": 743.0, "0.4 eV": 531.0}, "notes_on_the_results": {"cautions": ["In this cell, the program found no broadening at which the conductivity is level at 300 K.", "Halving or doubling the broadening changes it by over a fifth, so it isn't converged."]}}, "density_of_states": {"method": "Our sums over the same levels, in r²SCAN without spin, by our plane-wave PAW DFT code, each broadened by exp(−x²/s²) with s = 0.15 eV, and counting both spins.", "known_error": "It wasn't checked against measurements. A measured Sommerfeld coefficient is larger than the bare one, by the electrons' coupling to vibrations and spins.", "at_the_fermi_level_per_ev_and_atom": 0.2}, "run_times": ["r²SCAN ground state and Kubo–Greenwood sums in our DFT code (100 atoms): 117 s on 16 vCPUs (AMD EPYC)."]}